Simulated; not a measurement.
{"formula": "Mg2RhPd2Zn5", "space_group": "P4/mbm", "property": "electric field gradients and quadrupole couplings", "method": {"name": "r²SCAN", "program": "our DFT code", "known_error": "In our tests on 74 crystals, 83 quadrupole couplings of various elements lay typically 10% from the measured ones, and within 25% four times in five, though small ones can be far off."}, "notes": ["The gradients are for atoms at rest. Vzz is the tensor's principal value of largest size. A coupling is the size of eQVzz/h, for the isotope's tabulated quadrupole moment Q (Stone, IAEA, INDC(NDS)-0833, 2021). A site's number counts its element's sites in the structure's order.", "The gradient at Pd is what is left of large parts that cancel. In our repeats of gradients over 0.3 × 10²¹ V/m² that passed our other checks, our DFT code's and VASP's sizes differed by over a quarter at 3 of 36 sites of Pd and 12 of 55 of Pt."], "caution": "Some of these results are doubtful; see the notes after them.", "values": {"sites": {"Mg": {"Vzz_1e21_V_per_m2": -2.45, "asymmetry": 0.79, "isotope": "25Mg", "quadrupole_coupling_size_MHz": 11.8, "highest_NQR_line_MHz": 3.23}, "Rh": {"Vzz_1e21_V_per_m2": 2.14, "asymmetry": 0.0}, "Pd": {"Vzz_1e21_V_per_m2": -1.72, "asymmetry": 0.63, "isotope": "105Pd", "quadrupole_coupling_size_MHz": 27.4, "highest_NQR_line_MHz": 7.72}, "Zn1": {"Vzz_1e21_V_per_m2": 8.03, "asymmetry": 0.77, "Vzz_axis": "at right angles to c", "isotope": "67Zn", "quadrupole_coupling_size_MHz": 23.7, "highest_NQR_line_MHz": 6.51}, "Zn2": {"Vzz_1e21_V_per_m2": 6.28, "asymmetry": 0.36, "Vzz_axis": "at right angles to c", "isotope": "67Zn", "quadrupole_coupling_size_MHz": 18.5, "highest_NQR_line_MHz": 5.42}}}, "structure": {"cell": {"a": 8.87, "c": 3.919}, "sites": [["Mg", "4g", 0.1736, 0.6736, 0], ["Rh", "2a", 0, 0, 0], ["Pd", "4g", 0.3765, 0.8765, 0], ["Zn", "2c", 0, 0.5, 0.5], ["Zn", "8j", 0.0678, 0.1935, 0.5]], "relaxed_in": "r²SCAN", "starting_structure": "a calculated one from the Alexandria database"}, "ground_state": {"method": "r²SCAN", "program": "our DFT code", "energy_above_hull_meV_per_atom": 72, "magnetic_order": "none"}, "notes_on_the_results": {"notes": ["At Mg, Rh and Pd, a coarser mesh of k-points may change the gradient by up to a quarter, or by 0.04 × 10²¹ V/m² where it is small."]}, "run_times": {"this_property": ["Our DFT code, r²SCAN single point with electric field gradients, 2 runs (20 atoms): 14 s (288 k-points) and 26 s (600 k-points) on 16 vCPUs (Intel Xeon)."]}}